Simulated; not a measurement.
{"material": "HfCo6Ge6", "space_group": "P6/mmm (191)", "method": "Plane-wave PAW DFT in our DFT code, on a perfect, fully ordered crystal, which may really be disordered, or stable only at another pressure or temperature. The main method, r²SCAN, relaxed it at 0 K within its space group, and searched its primitive cell for a lower electronic or magnetic state. Its Fermi surface is in r²SCAN, PBEsol, LAK (the meta-GGA of Lebeda, Aschebrock and Kümmel), HSE06 and r²SCAN with spin–orbit coupling, all from that structure and any moments, with no further search. Spin–orbit coupling is left out unless it's named. The interpolated bands were cut into sheets at a row of energies, for a thermal mean at 295 K, and Chambers's formula was summed over the electrons' semiclassical orbits on them, without magnetic breakdown. Except in any section on phonons, the scattering isn't calculated. Every state is assumed to have either the same mean free path λ or the same relaxation time, whose size then cancels from the weak-field Hall coefficient. In r²SCAN, PBEsol, LAK and r²SCAN with spin–orbit coupling the sheets are the program's coarser ones, since the run with the usual ones failed. The Hall tensors for assumed scattering in r²SCAN, PBEsol, LAK and r²SCAN with spin–orbit coupling, at 295 K, and any bands' parts of them, come instead from further runs, in which our own code summed the weak-field limit of Chambers's formula over the sheets' triangles, with no orbits. Those sheets were cut at the usual accuracy, though in LAK and r²SCAN with spin–orbit coupling without the program's optional refinement.", "definitions": "The Hall tensor R is that of E = (R B) × J, and is negative for electrons. Its mean is a third of its trace. The Hall density is 1/|eR|, from that mean, and counts the carriers only for a single round pocket. ρλ is the resistivity times an equal path, and its mean is that of the mean conductivity. The Hall mobility is the size of the mean R over the mean resistivity, so in an anisotropic metal it mixes directions. It's left out where the anisotropy is extreme, or puts it above the mobility for every choice of axes. The ballistic conductance is per area of the named plane. x lies along a, y in the plane of a and b, and z at right angles to both.", "tests": "Our tests, as shares of a Hall tensor's largest component (or of 0.5e-10 m³/C, if that is more), for assumed scattering: in the main method, finer meshes and sheets moved about 4,000 metals' tensors at 0 K by a median 0.3%, about one in 100 by over 10%, and the worst by 56%. Our own sum over the triangles stands in for the orbits where the usual sheets failed, where ρλ differs over tenfold between directions, or where the tensors at 0 and 295 K lie very far apart. In PBEsol, VASP with BoltzTraP2 repeated 131 cells of up to 8 atoms within a median 2.5% for equal paths and 5% for equal times, though a tenth were over about 20% off, and the worst 73%. The finer settings moved the mean transverse magnetoresistance at 100 T nm by a median 0.3% of itself and up to 20%, where it's over 0.001%. HSE06's k-mesh is twice as coarse as the others', and neither it nor the phonons' meshes were tested.", "lab_check": "Our Hall coefficients missed their lab check, which was fixed beforehand for equal paths. In 15 nonmagnetic compounds at room temperature, two of them silicides and none an aluminide, the main method's differed from the measured ones by a median 59%, with one sign wrong, and 5 of 14 elements' signs were wrong too. For equal times the compounds' differed by 57%, with no sign wrong. With the phonons' own scattering they differed by 39%, with no sign wrong, in the 14 that gave a value. Most of the measurements are of films or were read off figures, and three doubtful ones were left out. Other studies of three of our worst misses, which we looked for only afterwards, differ from those used by up to tenfold and lie nearer to ours, so these figures may overstate our errors up to twofold.", "series": ["Crystals in P6/mmm with 6 Co, 2+2+2 Ge and 1 X in the primitive cell: Hall coefficients"], "doubts": ["Some of these results are doubtful; see the notes after them."], "with_the_phonons'_scattering": "Its phonons weren't calculated, so its stability is unchecked too.", "Hall_coefficient_at_295_K_for_assumed_scattering_1e-10_m3_C": {"r²SCAN": {"equal_mean_free_paths": {"field along a": 0.451, "field along c": 4.83, "mean": 1.91}, "equal_relaxation_times": {"field along a": 2.07, "field along c": 5.67, "mean": 3.27}}, "PBEsol": {"equal_mean_free_paths": {"field along a": 0.47, "field along c": 4.99, "mean": 1.98}, "equal_relaxation_times": {"field along a": 2.17, "field along c": 5.82, "mean": 3.38}}, "LAK": {"equal_mean_free_paths": {"field along a": 0.446, "field along c": 4.36, "mean": 1.75}, "equal_relaxation_times": {"field along a": 2.15, "field along c": 5.43, "mean": 3.24}}, "HSE06": {"equal_mean_free_paths": {"field along a": 0.307, "field along c": 4.78, "mean": 1.8}, "equal_relaxation_times": {"field along a": 2.3, "field along c": 5.42, "mean": 3.34}}, "r²SCAN with spin–orbit coupling": {"equal_mean_free_paths": {"field along a": 0.392, "field along c": 5.08, "mean": 1.95}, "equal_relaxation_times": {"field along a": 2.11, "field along c": 5.96, "mean": 3.39}}}, "its_mean_for_equal_paths": {"sign": "All 5 methods with a value have it positive, though they share that assumption.", "range_across_methods_1e-10_m3_C": 0.23, "as_percent_of_their_mean_size": 12.0}, "from_that_mean": {"r²SCAN": {"sign": "as of holes", "Hall_density_1e22_per_cm3": 3.27, "Hall_density_per_atom": 0.419, "Hall_mobility_for_each_nm_of_path_cm2_V_s": 1.2}, "PBEsol": {"sign": "as of holes", "Hall_density_1e22_per_cm3": 3.16, "Hall_density_per_atom": 0.405, "Hall_mobility_for_each_nm_of_path_cm2_V_s": 1.22}, "LAK": {"sign": "as of holes", "Hall_density_1e22_per_cm3": 3.57, "Hall_density_per_atom": 0.457, "Hall_mobility_for_each_nm_of_path_cm2_V_s": 1.11}, "HSE06": {"sign": "as of holes", "Hall_density_1e22_per_cm3": 3.47, "Hall_density_per_atom": 0.445, "Hall_mobility_for_each_nm_of_path_cm2_V_s": 1.09}, "r²SCAN with spin–orbit coupling": {"sign": "as of holes", "Hall_density_1e22_per_cm3": 3.19, "Hall_density_per_atom": 0.409, "Hall_mobility_for_each_nm_of_path_cm2_V_s": 1.21}}, "by_band_in_r²SCAN_for_equal_paths": {"about": "The bands near the Fermi level, upwards in energy, but for those with next to no part. Two that a screw axis sticks together on a face of the zone count as one.", "bands": [{"percent_of_the_conductivity": 1.7, "part_of_the_mean_Hall_coefficient_1e-10_m3_C": 0.508}, {"percent_of_the_conductivity": 52.7, "part_of_the_mean_Hall_coefficient_1e-10_m3_C": 6.13}, {"percent_of_the_conductivity": 45.7, "part_of_the_mean_Hall_coefficient_1e-10_m3_C": -4.73}]}, "magnetoresistance": {"about": "The rise of the resistivity in a field, in % and to no finer than 0.001, for equal paths. It depends only on the field times the path. A mean is over fields and currents along x, y and z. These values have no lab check.", "transverse_mean": {"r²SCAN": {"100 T nm": 1.8, "1000 T nm": 45.0}, "PBEsol": {"100 T nm": 1.8, "1000 T nm": 47.0}, "LAK": {"100 T nm": 1.7, "1000 T nm": 45.0}, "HSE06": {"100 T nm": 1.8, "1000 T nm": 44.0}, "r²SCAN with spin–orbit coupling": {"100 T nm": 1.7, "1000 T nm": 45.0}}, "longitudinal_mean": {"r²SCAN": {"100 T nm": 0.61, "1000 T nm": 14.0}, "PBEsol": {"100 T nm": 0.6, "1000 T nm": 14.0}, "LAK": {"100 T nm": 0.63, "1000 T nm": 15.0}, "HSE06": {"100 T nm": 0.61, "1000 T nm": 14.0}, "r²SCAN with spin–orbit coupling": {"100 T nm": 0.56, "1000 T nm": 14.0}}, "in_r²SCAN_at_100_T_nm": {"field along x": {"current along x": 0.84, "current along y": 1.9, "current along z": 2.9}, "field along y": {"current along x": 1.9, "current along y": 0.88, "current along z": 2.9}, "field along z": {"current along x": 0.49, "current along y": 0.49, "current along z": 0.11}}}, "Fermi_surface": {"r²SCAN": {"rho_lambda_1e-16_ohm_m2": {"along a": 32.3, "along c": 7.93, "mean": 15.9}, "mean_speed_1e5_m_s": 3.84, "ballistic_conductance_1e15_S_m2": {"(0001)": 0.724, "(10-10)": 0.298, "(11-20)": 0.304, "(10-11)": 0.443}}, "PBEsol": {"rho_lambda_1e-16_ohm_m2": {"along a": 34.2, "along c": 7.92, "mean": 16.2}, "mean_speed_1e5_m_s": 3.65, "ballistic_conductance_1e15_S_m2": {"(0001)": 0.722, "(10-10)": 0.288, "(11-20)": 0.293, "(10-11)": 0.434}}, "LAK": {"rho_lambda_1e-16_ohm_m2": {"along a": 30.9, "along c": 8.0, "mean": 15.8}, "mean_speed_1e5_m_s": 3.81, "ballistic_conductance_1e15_S_m2": {"(0001)": 0.719, "(10-10)": 0.305, "(11-20)": 0.313, "(10-11)": 0.448}}, "HSE06": {"rho_lambda_1e-16_ohm_m2": {"along a": 31.7, "along c": 8.42, "mean": 16.5}, "mean_speed_1e5_m_s": 5.37, "ballistic_conductance_1e15_S_m2": {"(0001)": 0.682, "(10-10)": 0.294, "(11-20)": 0.302, "(10-11)": 0.431}}, "r²SCAN with spin–orbit coupling": {"rho_lambda_1e-16_ohm_m2": {"along a": 32.5, "along c": 8.07, "mean": 16.2}, "mean_speed_1e5_m_s": 3.79, "ballistic_conductance_1e15_S_m2": {"(0001)": 0.711, "(10-10)": 0.295, "(11-20)": 0.301, "(10-11)": 0.438}}}, "at_0_K": {"Hall_coefficient_1e-10_m3_C": {"r²SCAN": {"equal_mean_free_paths": {"field along a": -0.244, "field along c": 2.62, "mean": 0.712}, "equal_relaxation_times": {"field along a": 1.92, "field along c": 5.13, "mean": 2.99}}}, "largest_change_of_a_component_with_finer_meshes_and_sheets_in_r²SCAN": {"equal_mean_free_paths": {"1e-10_m3_C": 0.008, "percent_of_the_largest_component": 0.3}, "equal_relaxation_times": {"1e-10_m3_C": 0.007, "percent_of_the_largest_component": 0.1}}}, "copper_calculated_likewise": {"Hall_coefficient_at_295_K_1e-10_m3_C": {"with_the_phonons'_scattering": {"r²SCAN": -0.399, "PBEsol": -0.389, "RPBE": -0.477}, "equal_mean_free_paths": {"r²SCAN": -0.357, "PBEsol": -0.358, "LAK": -0.35, "HSE06": -0.375}, "equal_relaxation_times": {"r²SCAN": -0.452, "PBEsol": -0.453, "LAK": -0.444, "HSE06": -0.472}}, "transverse_magnetoresistance_at_100_T_nm_percent": {"r²SCAN": 0.027, "PBEsol": 0.027, "LAK": 0.027, "HSE06": 0.028}}, "structure_in_r²SCAN": {"conventional_cell": {"lengths_A": [5.0052, 5.0052, 7.6807], "angles_deg": [90.0, 90.0, 120.0]}, "primitive_vectors_A": [[5.0052, 0.0, 0.0], [-2.5026, 4.3346, 0.0], [0.0, 0.0, 7.6807]], "fractional_sites": [["Hf", 0.0, 0.0, 0.0], ["Co", 0.5, 0.0, 0.2498], ["Co", 0.0, 0.5, 0.2498], ["Co", 0.5, 0.5, 0.2498], ["Co", 0.0, 0.5, 0.7502], ["Co", 0.5, 0.0, 0.7502], ["Co", 0.5, 0.5, 0.7502], ["Ge", 0.3333, 0.6667, 0.0], ["Ge", 0.6667, 0.3333, 0.0], ["Ge", 0.3333, 0.6667, 0.5], ["Ge", 0.6667, 0.3333, 0.5], ["Ge", 0.0, 0.0, 0.3399], ["Ge", 0.0, 0.0, 0.6601]]}, "notes_on_the_results": {"doubts": ["In HSE06 the program warned of a possible lower state, with a gap or unpaired spins, though true metals can get that warning too. None was searched for.", "In r²SCAN its bands' parts of the mean Hall coefficient for equal paths nearly cancel, so unequal scattering could change even its sign.", "In r²SCAN its ρλ differs 4.1-fold between directions, so a polycrystal's Hall coefficient can lie far from this mean."]}, "run_times": ["r²SCAN relaxation of the crystal, with a search for lower electronic states, in our DFT code (13 atoms): 453 s on 32 vCPUs (AMD EPYC).", "r²SCAN Fermi sheets at 295 K, with their orbits in a magnetic field, in our DFT code, in which at least one calculation stopped for want of memory: 215 s on 16 vCPUs (Intel Xeon).", "r²SCAN Fermi sheets at 295 K, with their orbits in a magnetic field, in our DFT code (13 atoms): 117 s on 16 vCPUs (Intel Xeon).", "r²SCAN Fermi sheets at 0 K, with their orbits in a magnetic field, in our DFT code, 2 runs (13 atoms): 42 to 157 s each on 16 vCPUs (Intel Xeon).", "PBEsol Fermi sheets at 295 K, with their orbits in a magnetic field, in our DFT code, in which at least one calculation stopped for want of memory: 64 s on 16 vCPUs (AMD EPYC).", "PBEsol Fermi sheets at 295 K, with their orbits in a magnetic field, in our DFT code (13 atoms): 117 s on 16 vCPUs (AMD EPYC 9755).", "LAK Fermi sheets at 295 K, with their orbits in a magnetic field, in our DFT code, in which at least one calculation stopped for want of memory: 161 s on 16 vCPUs (AMD EPYC 9755).", "LAK Fermi sheets at 295 K, with their orbits in a magnetic field, in our DFT code (13 atoms): 55 s on 16 vCPUs (Intel Xeon).", "HSE06 Fermi sheets at 295 K, with their orbits in a magnetic field, in our DFT code (13 atoms): 270 s on 16 vCPUs (AMD EPYC).", "r²SCAN with spin–orbit coupling Fermi sheets at 295 K, with their orbits in a magnetic field, in our DFT code, in which at least one calculation stopped for want of memory: 715 s on 16 vCPUs (Intel Xeon).", "r²SCAN with spin–orbit coupling Fermi sheets at 295 K, with their orbits in a magnetic field, in our DFT code (13 atoms): 118 s on 16 vCPUs (Intel Xeon).", "r²SCAN Fermi sheets at 295 K, for the sum over their triangles, in our DFT code (13 atoms): 415 s on 16 vCPUs (Intel Xeon).", "PBEsol Fermi sheets at 295 K, for the sum over their triangles, in our DFT code (13 atoms): 236 s on 16 vCPUs (Intel Xeon).", "LAK Fermi sheets at 295 K, for the sum over their triangles, in our DFT code (13 atoms): 67 s on 16 vCPUs (AMD EPYC).", "r²SCAN with spin–orbit coupling Fermi sheets at 295 K, for the sum over their triangles, in our DFT code, in which at least one calculation stopped for want of memory: 158 s on 16 vCPUs (AMD EPYC).", "r²SCAN with spin–orbit coupling Fermi sheets at 295 K, for the sum over their triangles, in our DFT code (13 atoms): 238 s on 32 vCPUs (AMD EPYC)."]}